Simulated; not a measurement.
{"formula": "Ba3Sr3As4P2", "space_group": "P-62m", "property": "electronic permittivity and Born charges", "method": {"name": "HSE06 perturbation theory, with the ions held, on the structure from r²SCAN+rVV10", "program": "dft", "known_error": "In our tests of HSE06 on 19 crystals without moments, the electronic permittivity was typically 2% from the measured one, and at worst 35% too low."}, "notes": ["The indices and the reflectance, at normal incidence, hold well below the gap and above the vibrations, and the polarisability is by Clausius and Mossotti's relation. A single permittivity is a mean over directions, and the single index and the reflectance follow from the mean electronic permittivity. The principal indices are listed lowest first, and the birefringence is their spread.", "Tensors have x along a and y in the plane of a and b, and a Born tensor is that of the atom at its site's listed position, with a row for each direction of the field.", "The structure's stability wasn't tested in HSE06."], "caution": "Some of these results are doubtful; see the notes after them.", "structure": {"cell": {"a": 8.448, "c": 6.269}, "sites": [["Ba", "3f", 0.3005, 0, 0], ["Sr", "3g", 0.6506, 0, 0.5], ["As", "4h", "1/3", "2/3", 0.2084], ["P", "2e", 0, 0, 0.3221]], "relaxed_in": "r²SCAN+rVV10", "starting_structure": "a calculated one from the Open Quantum Materials Database"}, "values": {"electronic_permittivity": 7.16, "refractive_index": 2.68, "principal_refractive_indices": [2.463, 2.463, 3.057], "birefringence": 0.593, "reflectance_below_the_gap": 0.208, "electronic_polarisability_Å3_per_formula_unit": 62.2, "electronic_permittivity_tensor": [[6.07, 0, 0], [0, 6.07, 0], [0, 0, 9.34]], "born_charges_e": [{"site": "Ba", "mean": 2.07, "tensor": [[2.24, 0, 0], [0, 2.07, 0], [0, 0, 1.89]]}, {"site": "Sr", "mean": 2.28, "tensor": [[2.14, 0, 0], [0, 2.18, 0], [0, 0, 2.51]]}, {"site": "As", "mean": -2.13, "tensor": [[-2.09, 0.02, 0], [-0.02, -2.09, 0], [0, 0, -2.21]]}, {"site": "P", "mean": -2.25, "tensor": [[-2.29, 0, 0], [0, -2.29, 0], [0, 0, -2.18]]}]}, "ground_state": {"method": "r²SCAN+rVV10", "program": "dft", "energy_above_hull_meV_per_atom": 39, "magnetic_order": "none"}, "notes_on_the_results": {"notes": ["The DFT code puts the error of ε∞ from its k-points at 0.2, or 2.8% of its mean, which is within the 5% that we allow.", "Where the gap without exact exchange is narrow or closed, as it is here, HSE06's electronic permittivity can be far off.", "The remaining notes are on the crystal's structure and ground state.", "In r²SCAN+rVV10, a gap as narrow as this crystal's is often half the real one, or less."]}, "run_times": {"this_property": ["HSE06 single point (12 atoms, 36 k-points): 71 s on 16 vCPUs (Intel Xeon).", "HSE06 DFPT permittivity and Born charges with their ground state (12 atoms, 36 k-points, 8×8×8 k-mesh for the field's response in a reduced basis, 2×2×2 k-mesh for the exact exchange in that response): 33 min on 32 vCPUs (Intel Xeon).", "Together these used 18 vCPU-hours."]}}